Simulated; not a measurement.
{"formula": "BaPt2P3", "space_group": "P2_1/c", "property": "pair of antisites", "of": {"defect": "Ba and Pt on each other's sites", "charge": 0}, "method": {"name": "r²SCAN supercell, relaxed in a fixed cell", "program": "dft", "known_error": "It wasn't checked against measurement; in our tests larger cells changed it by up to 0.52 eV, and may change it by more where the two atoms aren't neighbours or leave their sites."}, "notes": ["Only the neutral defect was calculated, though in a crystal with a gap a charged one may cost less.", "An element's sites are numbered in the order in which the structure lists them.", "The values leave out spin–orbit coupling."], "caution": "The crystal's structure or ground state is in some doubt; see the notes after the results.", "values": {"energy_to_exchange_two_nearby_atoms_eV": null}, "structure": {"cell": {"a": 8.365, "b": 5.802, "c": 11.7, "beta": 106.78}, "sites": [["Ba", "4e", 0.2403, 0.0861, 0.3521], ["Pt", "2a", 0, 0, 0], ["Pt", "2b", 0.5, 0, 0], ["Pt", "4e", 0.3384, 0.5161, 0.1613], ["P", "4e", 0.0693, 0.1207, 0.5699], ["P", "4e", 0.2757, 0.6158, 0.5829], ["P", "4e", 0.4551, 0.1522, 0.1746]], "relaxed_in": "r²SCAN", "starting_structure": "a calculated one from the Materials Project"}, "ground_state": {"method": "r²SCAN", "program": "dft", "energy_above_hull_meV_per_atom": 0, "magnetic_order": "none"}, "notes_on_the_results": {"notes": ["Its energy isn't settled. Of the 41 atoms over 5.1 Å away, it moves 1 by more than the 0.5 Å that is allowed. The largest such move is Ba's 0.51 Å, so the supercell may be too small for it, or the crystal unstable. In a supercell of 72 atoms that repeats every 10.2 Å, the calculation gave 4.50 eV for the exchange of Ba–Pt2 (3.36 Å). A lone swap's energy in this crystal may be very different, so nothing here counts as a value. A learned potential (PET-OMat) gave DFT its first guess. Ba–Pt3 (3.52 Å) and Ba–Pt1 (3.85 Å) don't count, since on relaxing one of the two atoms goes back to its own site. But the exchange of Ba–Pt3 (3.52 Å) then leaves another defect, with an atom of Pt 3.0 Å from the nearest Pt site. That takes only about 4.1 eV, on the relaxation's k-points and with no further check, so the crystal may disorder more easily than its swap suggests.", "The remaining notes are on the crystal's structure and ground state.", "In r²SCAN, a gap as narrow as this crystal's is often half the real one, or less."]}, "run_times": {"this_property": ["The learned potential PET-OMat, relaxations of a supercell with an antisite pair, 2 runs (72 atoms): 58 s (1 defect position) and 86 s (5 defect positions) on 16 vCPUs.", "r²SCAN relaxation in a fixed cell, 8 runs (72 atoms, 8 k-points): from 86 s (6 steps) to 13 min (30 steps) on 16 vCPUs (Intel Xeon), summing to 29 min.", "r²SCAN single point, 15 runs: from 40 s (24 atoms, 108 k-points) to 4.3 min (72 atoms, 8 k-points, spin-polarised) on 16 vCPUs, summing to 37 min.", "r²SCAN single point (24 atoms, 24 k-points): 13 s on 4 vCPUs (AMD EPYC).", "Together these used 18 vCPU-hours.", "Its runs, timed or not, include those on the perfect crystal."]}}